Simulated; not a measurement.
{"step": "NO* → N* + O*", "face": "Ti₅Si₃(0001)", "about": "Part of a network of reactions for the thermal atomic layer deposition of Ti5Si3 on itself. The slab was cut from the crystal at rev-vdW-DF2's lattice (a = 7.444, c = 5.105 Å), and is 7.7 Å thick, with its lowest 53% of atoms held and Si and Ti outermost. In rev-vdW-DF2 it had the lowest surface energy of 13 endings of 3 low-index faces that aren't polar, each in its smallest cell, at chemical potentials midway between those of the film's equilibria with its two neighbouring solids. It's a magnet in rev-vdW-DF2, with up to 0.3 μB on an atom, and the learned potentials that proposed its structures take no spin. In rev-vdW-DF2's tests of this slab with Cl, CO and an adatom, a finer k-mesh than the energies' moved an energy of adsorption by up to 0.005 eV (0.2%), and more held layers by 0.08 eV (3.8%), where the percentages are of those energies' mean size. The moments lie in the slab's held underside, and the calculated crystal has none. They vary by a few μB a cell with the method and the k-mesh, at little cost in energy. r²SCAN+rVV10 would make the clean slab a stronger magnet, and 10 meV an atom lower than without spin, but that state isn't used.", "method": "Plane-wave PAW DFT in our DFT code. rev-vdW-DF2 made the structures and vibrations, from starts that learned potentials proposed, and r²SCAN+rVV10, optB88-vdW and RPBE are single points on those structures. optB88-vdW is close kin to rev-vdW-DF2, so their agreement shows little, and RPBE has no dispersion, so it binds large fragments too weakly. A star marks what is adsorbed. Each fragment is alone in its cell on a clean face, where a film that grows is crowded and rough. Energies are electronic, with no zero-point energy unless they say so. The slab is Ti54Si36, with its lowest 48 atoms held, in a cell of 1.44 nm² by 22.5 Å, with a dipole correction. Its k-mesh is 2×2 shifted for structures and 3×3 shifted for energies, which are extrapolated from a Gaussian smearing of 0.2 eV. Each energy had a search for lower electronic states. rev-vdW-DF2's also tested for a magnet, and the other methods have spin only where it found one. Wavenumbers are with the slab held still, so by the reduced mass the stretch of a bond to one of its atoms is too low, by up to about half where that atom is much the lighter. Reactants and products are each at their lowest found, and apart, from runs that aren't among those timed here. Atoms count as bonded within 1.22 times the sum of their covalent radii plus 0.1 Å, and hollows of different stacking aren't told apart.", "search": "The learned potential PET-MAD began 18 scans and 40 guesses with the bonds half made, and refined the lowest, which it also tried at 24 other places. Another learned potential climbed from 32 copies of the lowest tops. DFT tried 3 of the lowest paths, and a lower one may exist. Moves between sites and conformers are taken to be faster than the step. One calculator jumped between all these structures, which is the likely cause of any warning on its trajectory's energy.", "known_errors": ["Against 15 barriers of small molecules on Ru, Rh, Ir and NiAl, derived from measurements (three are those of functionals that match molecular beams, one of them RPBE), the mean absolute error was 0.41 eV (46% of the mean size) in rev-vdW-DF2, 0.50 (55%) in r²SCAN+rVV10, 0.35 (39%) in optB88-vdW and 0.16 (18%) in RPBE. On average rev-vdW-DF2 put the 7 from the gas 0.56 eV (77%) too low, the 5 splittings on the surface 0.29 eV (31%) too low and the 3 recombinations 0.28 eV (22%) too high. In rev-vdW-DF2, 29 differences between them of over 0.2 eV (0.87 on average) were 58% off, and 86% had the right sign. So rev-vdW-DF2 missed our pass mark (0.2 eV and 25%, with differences under 50% off and 85% right in sign). RPBE met it. Trends between faces are barely tested. No measured case had a halogen, a precursor or a large ligand, or was on Mo or a silicide.", "A random 162 steps were searched again on PET-MAD alone, about three times as hard and from another seed. In rev-vdW-DF2 its top was over 0.1 eV lower (about 14% of a typical barrier) in 24, and that much higher in 11. Only 10 of the lower ones were converged saddles that lead to the products, and those were at most 0.5 eV lower.", "As a test of the program alone, VASP made r²SCAN+rVV10 single points on the same structures for 1099 steps of smaller fragments without spin. Its barriers differed from our DFT code's by a mean 0.004 eV (0.6% of their mean size), and by at most 0.03."], "outcome": "The top is a saddle that was converged on DFT's forces, with a negative curvature along its mode. DFT relaxations from its two sides gave the structures before and after it. Those could stop at 0.05 eV/Å, so either may be a shelf and no true minimum.", "top_above_the_reactants_eV": {"rev-vdW-DF2": 0.21, "r²SCAN+rVV10": 0.23, "optB88-vdW": 0.14, "RPBE": 0.07, "range": "0.16 eV, 98% of their mean size (0.09 eV without RPBE)"}, "reaction_energy_eV": {"rev-vdW-DF2": -6.46, "r²SCAN+rVV10": -6.7, "optB88-vdW": -6.61, "RPBE": -5.67, "range": "1.03 eV, 16% of their mean size (0.24 eV without RPBE)", "signs": "agree"}, "rates": {"about": "By transition-state theory, at kT/h over the highest in free energy of the top and the two sides, with no tunnelling, diffusion or count of equivalent paths. Where two fragments meet, a constant is per site, and is to be multiplied by both coverages. The adsorbate's atoms vibrate harmonically on a rigid slab, with imaginary modes and those under 50 cm⁻¹ raised to that, which understates the entropy of what is loosely bound.", "°C": [200, 300, 400], "forward": {"rev-vdW-DF2_zero_point_change_to_the_top_eV": -0.04, "rev-vdW-DF2_prefactor_over_the_top_at_300_°C_per_s": "7.5e+12", "log10_rate_constant_per_s": {"rev-vdW-DF2": [11.0, 11.4, 11.6], "r²SCAN+rVV10": [10.8, 11.2, 11.4], "optB88-vdW": [11.8, 12.0, 12.1], "RPBE": [12.5, 12.6, 12.7], "range": [1.7, 1.4, 1.3], "range_without_RPBE": [1.0, 0.8, 0.7]}}, "backward": {"rev-vdW-DF2_zero_point_change_to_the_top_eV": -0.04, "rev-vdW-DF2_prefactor_over_the_top_at_300_°C_per_s": "1.8e+13", "log10_rate_constant_per_s": {"rev-vdW-DF2": [-57.4, -45.1, -36.3], "r²SCAN+rVV10": [-60.2, -47.3, -38.3], "optB88-vdW": [-58.3, -45.8, -37.0], "RPBE": [-47.5, -36.8, -29.3], "range": [12.7, 10.5, 9.0], "range_without_RPBE": [2.8, 2.2, 2.0]}}}, "in_rev-vdW-DF2": {"apart": {"NO*": "N to 3 Ti; O to 2 Ti", "N*": "N to 6 Ti", "O*": "O to 6 Ti"}, "along_the_path": {"before": {"eV_against_the_top_on_the_structures_mesh": -0.14, "parting_N1–O2_Å": 1.43, "bonded": "N to 3 Ti; O to 1 Ti"}, "top": {"eV_against_the_top_on_the_structures_mesh": 0.0, "parting_N1–O2_Å": 1.68, "bonded": "N to 3 Ti; O to 1 Ti"}, "after": {"eV_against_the_top_on_the_structures_mesh": -1.71, "parting_N1–O2_Å": 2.99, "bonded": "N to 3 Ti; O to 1 Ti"}}, "at_the_top": {"bonds_to_the_slab_Å": {"N1–Ti(s)": [1.93, 1.93, 2.15], "O2–Ti(s)": [1.77]}, "own_bonds_Å": {"N1–O2": 1.68}, "bader_charge_e": -1.69, "bader_charges_e": {"N1": -1.02, "O2": -0.68}, "work_function_eV": {"clean": 4.54, "with_it": 4.87}, "d_band_centre_of_the_bonded_atoms_when_clean_eV": 0.95, "moment_of_the_cell_μB": {"clean": 2.07, "with_it": 0.33}, "largest_move_of_a_slab_atom_Å": 0.3, "wavenumbers_cm-1": "519i 146 294 391 550 664", "structure_Å": "N1 0.00 0.00 0.87; O2 0.00 -1.43 1.76; Ti(s) 0.00 -2.00 0.08; Ti(s) -1.51 0.65 -0.13; Ti(s) 1.51 0.65 -0.13"}}, "doubts": ["Some of these results are doubtful; see the notes after them."], "notes_on_the_results": {"doubts": ["NO* has no spin in r²SCAN+rVV10, which would make the slab a stronger magnet. Its energy includes rev-vdW-DF2's change with spin less the clean slab's, of -0.01 eV.", "NO* had the program's warning on its electronic state: unconfirmed state.", "N* has no spin in r²SCAN+rVV10, which would make the slab a stronger magnet. Its energy includes rev-vdW-DF2's change with spin less the clean slab's, of -0.01 eV.", "N* had the program's warning on its electronic state: unconfirmed state.", "N* has an atom of N sunk below the slab's outer ones, and lies 1.59 eV in rev-vdW-DF2 under its lowest pose without that. Sites under a face weren't sought, so another face's or fragment's may have been missed.", "O* has no spin in r²SCAN+rVV10, which would make the slab a stronger magnet. Its energy includes rev-vdW-DF2's change with spin less the clean slab's, of -0.02 eV.", "O* had the program's warning on its electronic state: unconfirmed state.", "O* has an atom of O sunk below the slab's outer ones, and lies 0.24 eV in rev-vdW-DF2 under its lowest pose without that. Sites under a face weren't sought, so another face's or fragment's may have been missed.", "The top has no spin in r²SCAN+rVV10, which would make the slab a stronger magnet. Its energy includes rev-vdW-DF2's change with spin less the clean slab's, of -0.02 eV.", "The top had the program's warning on its electronic state: unconfirmed state."]}, "run_times": ["a search for a fragment's poses with the learned potential PET-MAD (92 atoms): 225 s on 16 vCPUs (AMD EPYC).", "a search for a step's saddles with the learned potential PET-MAD (92 atoms): 1,042 s on 16 vCPUs (AMD EPYC).", "rev-vdW-DF2 search for a saddle and its ends in our DFT code, with the learned potential PET-MAD choosing the steps, 2 runs (92 atoms): 1,975 to 2,279 s each on 16 vCPUs (AMD EPYC, Intel Xeon).", "rev-vdW-DF2 relaxation of a slab in our DFT code (90 atoms): 360 s on 16 vCPUs (AMD EPYC).", "rev-vdW-DF2 single point on a slab in our DFT code, with a search for lower electronic states, 5 runs (90 to 92 atoms): 62 to 2,087 s each on 16 vCPUs (AMD EPYC, Intel Xeon).", "r²SCAN+rVV10 single point on a slab in our DFT code, with a search for lower electronic states, 2 runs (90 to 92 atoms): 169 to 187 s each on 16 vCPUs (AMD EPYC).", "optB88-vdW single point on a slab in our DFT code, with a search for lower electronic states, 2 runs (90 to 92 atoms): 1,603 to 2,655 s each on 16 vCPUs (Intel Xeon).", "RPBE single point on a slab in our DFT code, with a search for lower electronic states, 2 runs (90 to 92 atoms): 799 to 952 s each on 16 vCPUs (AMD EPYC).", "searches for saddles and their ends with a learned potential, and not DFT (92 atoms): 34 s on one shared H100.", "rev-vdW-DF2 force constants of an adsorbate by finite differences in our DFT code (92 atoms): 445 s on 16 vCPUs (AMD EPYC)."]}